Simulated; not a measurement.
{"property": "adsorption energy", "adsorbate": "pyrrole", "adsorbate_name": "pyrrole", "adsorbate_formula": "C4H5N", "surface": "W(110), with half a layer of O in threefold hollows (2×1)", "series": ["Adsorption of aromatic rings on W(110), with half a layer of O in threefold hollows (2×1), changing the ring", "Adsorption of pyrrole on metals with adsorbed O, changing the metal, with its usual cover of O"], "definition": "The energy of the slab with one adsorbate, less those of the relaxed clean slab and the free adsorbate, so that a negative one means binding. It has no zero-point, thermal or spin–orbit term.", "method": "Plane-wave PAW DFT, with a dipole correction and Gaussian smearing of 0.2 eV, extrapolated to none. r²SCAN+rVV10 relaxed the slabs at a cutoff of 570 eV with a Γ-centred 3×3 mesh. rev-vdW-DF2 and vdW-DF2 each relaxed the lowest structure and its references again, with no search of its own (so a looser form may be lower in it) and with the slab scaled to its own lattice, at 510 eV (570 for vdW-DF2). The free adsorbate is in a box, at Γ with 0.01 eV of smearing, relaxed from a conformer that the learned potential OrbMol chose. The DFT code's cutoffs are the middle of a smooth edge, and its single points have its search for lower electronic states. The slab's runs have no spin.", "slab": "The slab was cut from the bulk crystal, with 4 atomic layers. The lowest 2 are held at the bulk's places. Its cell has 64 W and 8 O, and one adsorbate on one side, which is 0.88 per nm².", "search": "The learned potential PET-MAD with D3 and another learned potential proposed poses from 240 starts and 64 further moves. DFT took a few steps in 10 trials, and went on to relax 4. The search was for the whole molecule, and didn't look for its reactions, whose products may lie much lower. Starts were put in contact, so a barrier may lie between the gas and a structure here.", "known_errors": "This sort of face wasn't checked against measurements. On others r²SCAN+rVV10 mostly bound small adsorbates too strongly, with mean errors of 23% for atoms, radicals and CO on bare metals, 31% for other molecules there and 41% on bare conducting compounds. Against the RPA on its own structures, on Cu, Ru, Mo and TiN, r²SCAN+rVV10 bound molecules more strongly by 0.42 eV on average (44%, in 38 cases), and atoms and radicals by 0.45 eV (12%, in 17). rev-vdW-DF2 did so by 21% and 13%. In 70 random cases, two searches that were at least as thorough as this one differed by over 0.05 eV in five (by up to 1.2 eV, or about 50%), and in a sixth only one of them found a minimum with the molecule whole. So a lower structure is missed in a few per cent or more. In 25 cases, 1.3 to 2 times the area moved the energy by 0.02 eV on average (1%), and 0.19 at most. On ten metallic faces two more held layers moved CO's and O's energies by 0.06 eV on average (2%), and by 0.13 at most.", "adsorption_energy_eV": {"r²SCAN+rVV10": -0.96, "rev-vdW-DF2": -0.81, "vdW-DF2": -0.64}, "agreement": "The 3 functionals agree on the sign. They span 0.32 eV, or 33% of r²SCAN+rVV10's value.", "log10_of_the_desorption_rate_per_s": {"about": "Only an estimate, which takes the binding energy for the barrier. Its prefactor of 1e16 per second is assumed, and could be off by two or three powers of ten. Each 0.1 eV of error in the energy is about another, and r²SCAN+rVV10 mostly binds too strongly, so the true rate is probably higher, and may lie outside the range. A reaction may come first.", "150 °C": {"r²SCAN+rVV10": 5, "range_over_the_functionals": [5, 8]}, "300 °C": {"r²SCAN+rVV10": 8, "range_over_the_functionals": [8, 10]}}, "in_r²SCAN+rVV10": {"geometry": {"about": "A bond here is a distance within 0.4 Å of the sum of two covalent radii, or 0.3 Å with H, and a partial one within about 0.7 Å.", "binding": "Its C is near enough to the surface's W for a long or partial bond. It donates 1 hydrogen bond.", "bonds_to_the_surface": {"adsorbate C (which had bonds to 1 C, 1 H and 1 N) to surface W (which had 1 O among its neighbours)": {"ang": [2.81], "bond_index_ICOBI": [0.15]}}, "hydrogen_bonds_ang": [{"adsorbate N–H···O": 2.25}], "height_of_its_lowest_C_over_the_outermost_O_ang": 1.57, "its_most_changed_bonds_free_and_adsorbed_ang": {"C–C": [[1.374, 1.402], [1.418, 1.412], [1.375, 1.38]], "C–N": [[1.369, 1.384], [1.369, 1.355]]}, "angles_free_and_adsorbed_deg": {"at its bonded C": [[107.6, 121.1, 131.3], [106.5, 120.7, 128.4]]}, "largest_move_in_the_slab_but_for_H_ang": {"W": 0.1}, "shortest_distance_to_its_periodic_images_ang": 6.99}, "parts_of_the_energy_eV": {"straining_the_slab": 0.12, "straining_the_adsorbate": 0.12, "joining_the_two_in_those_shapes": -1.2}, "rVV10's_term_within_the_whole_eV": -0.47, "bader_charges_e": {"net_on_the_adsorbate's_atoms": 0.18, "at_its_closest_bonds_before_and_after": {"adsorbate C (which had bonds to 1 C, 1 H and 1 N)": [0.39, 0.28], "surface W (which had 1 O among its neighbours)": [0.39, 0.45]}}, "dipole_of_the_free_adsorbate_debye": 1.89, "work_function_clean_and_covered_eV": [5.13, 4.29], "d_band_centre_of_the_clean_site_from_the_fermi_level_eV": {"W": -0.18}, "other_relaxed_structures": [{"binding": "No atom of it is within bonding distance of the surface. It donates 1 hydrogen bond.", "energy_from_the_same_zero_eV": -0.91}], "structure": {"about": "In Å, from the slab's nearest atom, with z along the outward normal.", "cell_ang": [[10.951, 0.0, 0.0], [-3.65, 10.325, 0.0], [0.0, 0.0, 29.0]], "adsorbate": ["C 4.03 -1.67 1.76", "C 3.17 -2.66 2.28", "C 1.92 -2.09 2.43", "N 1.99 -0.80 2.02", "C 3.26 -0.51 1.56", "H 5.09 -1.73 1.63", "H 3.43 -3.68 2.52", "H 0.99 -2.53 2.75", "H 1.18 -0.20 1.91", "H 3.60 0.51 1.49"], "nearest_atoms_of_the_slab": ["O 0.00 0.00 0.00", "O 6.41 -2.59 -0.01", "O 5.56 0.04 0.00", "O 0.88 -2.59 -0.03", "O 4.57 2.57 -0.02", "W 4.02 -0.85 -1.12", "W 3.13 1.77 -1.23", "W 1.40 -0.93 -1.16", "W 4.95 -3.41 -1.22", "O 1.82 -5.16 -0.02", "W 6.89 -0.93 -1.17", "W 2.32 -3.51 -1.16", "W 0.50 1.65 -1.16", "W 5.98 1.66 -1.17"]}}, "as_the_other_functionals_relaxed_it": {"rev-vdW-DF2": {"lattice_longer_by_percent": 0.3, "distance_from_its_C_to_W_ang": 2.88}, "vdW-DF2": {"lattice_longer_by_percent": 2.7, "binding": "No atom of it is within bonding distance of the surface, and it has no ordinary hydrogen bond.", "distance_from_its_C_to_W_ang": 3.42}}, "orbital_levels_from_the_vacuum_eV": {"about": "An empty level within 1.2 eV of the vacuum is left out.", "r²SCAN+rVV10": {"free_adsorbate": {"highest_filled": -5.29}}}, "runs_below": "They are those on the slab with its adsorbate, and any that ran out of memory. The references' had like inputs, and are left out with their warnings. The first steps were stopped after six on purpose, which the DFT code can call a failure.", "run_times": ["relaxations with a learned potential, and not DFT (82 atoms): 26 s on one shared H100.", "search for poses with the learned potential PET-MAD-S 1.6.0 and D3 (82 atoms): 959 s on 16 vCPUs (AMD EPYC).", "r²SCAN+rVV10 first steps from several poses in the DFT code, 3 runs (82 atoms): 1,420 to 6,881 s each on 8 vCPUs (Intel Xeon).", "r²SCAN+rVV10 relaxation, 4 runs (82 atoms): 741 to 2,939 s each on 8 vCPUs (AMD EPYC, Intel Xeon).", "r²SCAN+rVV10 single point, 2 runs (82 atoms): 613 to 1,261 s each on 16 vCPUs (Intel Xeon).", "run in the DFT code that needed more memory, 2 runs: 115 to 581 s each on 8 vCPUs (AMD EPYC, Intel Xeon).", "rev-vdW-DF2 relaxation (82 atoms): 544 s on 8 vCPUs (AMD EPYC).", "rev-vdW-DF2 single point (82 atoms): 69 s on 16 vCPUs (AMD EPYC).", "vdW-DF2 relaxation (82 atoms): 686 s on 16 vCPUs (AMD EPYC).", "vdW-DF2 single point (82 atoms): 90 s on 16 vCPUs (AMD EPYC)."]}